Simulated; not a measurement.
{"formula": "Fr2NaHgF6", "space_group": "Fm-3m", "property": "electric field gradients and quadrupole couplings", "method": {"name": "r²SCAN", "program": "dft", "known_error": "In our tests on 74 crystals, none a known magnet or with a U, 83 quadrupole couplings lay typically 10% from the measured ones, but small ones can be far off, and in four salts with nearly degenerate d orbitals Fe's Mössbauer splittings were mostly 1.6 to 3 times too large."}, "notes": ["The gradients are for atoms at rest. Vzz is the tensor's principal value of largest size.", "Spin–orbit coupling is left out, which can move the gradients at and beside Hg. In our tests it moved some heavy elements' by next to nothing, and Bi's in Bi₂Se₃ by over half.", "The gradients are those of the magnetic state, whose order, uneven filling of the orbitals or slight distortion can give a site a gradient or an asymmetry that the structure's symmetry forbids. Where it makes a site's atoms differ, the largest is given.", "The remaining notes are on the crystal's structure and ground state.", "Nearly all the compounds of Fr from which the hull is built are copies of like elements' compounds, so a missing competing phase is likelier than usual.", "Without a U, r²SCAN can turn an insulating oxide or halide with moments into a metal.", "r²SCAN can give a metal moments that are too large, or that the real one lacks, and can choose the wrong order."], "caution": "The crystal's structure or ground state is in some doubt; see the notes after the results.", "values": {"sites": {"Fr": {"Vzz_1e21_V_per_m2": 0.0}, "Na": {"Vzz_1e21_V_per_m2": 0.0}, "Hg": {"Vzz_1e21_V_per_m2": 0.0}, "F": {"Vzz_1e21_V_per_m2": 14.2, "asymmetry": 0.0, "Vzz_axis": "along ⟨100⟩ (along its bonds to Hg and Na)"}}}, "structure": {"cell": {"a": 9.083}, "sites": [["Fr", "8c", 0.25, 0.25, 0.25], ["Na", "4a", 0, 0, 0], ["Hg", "4b", 0.5, 0.5, 0.5], ["F", "24e", 0.2578, 0, 0]], "relaxed_in": "r²SCAN", "starting_structure": "a guess, made by putting other elements into another crystal's structure, with its cell estimated from like compounds, by learned potentials and a fit to DFT's volumes"}, "ground_state": {"method": "r²SCAN", "program": "dft", "energy_above_hull_meV_per_atom": 0, "magnetic_order": "ferromagnetic"}, "notes_on_the_results": {"notes": ["Among the atoms of F, Vzz lies along 3 different directions.", "By Löwdin's projections, F's p orbital along the axis of Vzz holds 1.76 electrons, and the two across it 1.97 each on average. These counts move charge from anions to cations, so they compare only between sites with like neighbours, and to about 0.03 electron. In our tests such counts followed large changes of a gradient, but not always those of about 10%.", "The remaining notes are on the crystal's structure and ground state.", "The Hg ions lie on a symmetry axis and, by a rough count from the net moment, may have their d level partly filled. Uniform strains that split it led to no clearly lower state, but no run started from a Jahn–Teller distortion that alternates from ion to ion. So r²SCAN could have missed a gap that needs such a distortion, or an order of the orbitals or charges."]}, "run_times": {"this_property": ["r²SCAN single point with electric field gradients, 2 runs (10 atoms, spin-polarised): 18 s (1,024 k-points) and 27 s (13×13×13 k-mesh) on 16 vCPUs (Intel Xeon).", "r²SCAN single point (10 atoms, 8×8×8 k-mesh, spin-polarised): 46 s on 4 vCPUs (Intel Xeon).", "Together these used 15 vCPU-minutes."]}}